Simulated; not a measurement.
{"material": "amorphous Al₃₉Si₃₁Hf₂₁Zr₉ oxide", "nominal_atomic_percent": {"Al": 13.9, "Hf": 7.49, "O": 64.35, "Si": 11.05, "Zr": 3.21}, "how_its_cells_were_made": "The learned potential PET-MAD-S 1.6 cooled 6 melts of about 100 atoms (starting temperature 3900 to 4500 K) at 86 to 99 K/ps, with its pressure corrected to DFT's, to 45% of their starting temperature, and then to 300 K in a few ps. VASP, in r²SCAN+rVV10 without spin, then relaxed each glass's atoms and volume at 0 K. Springs kept the hot anions from pairing. So fast a quench leaves more disorder than a real glass has, and the composition may really crystallise or unmix.", "cell": "Number 5 of 6. One cell's values scatter about the glass's.", "atoms_in_the_cell": {"Al": 14, "Hf": 8, "O": 65, "Si": 11, "Zr": 3}, "structure": {"method": "A learned potential's quench, last relaxed in r²SCAN+rVV10 by our DFT code.", "cubic_cell_side_angstrom": 10.664, "positions_angstrom": {"Al": [[1.53, 8.62, 3.5], [6.09, 6.43, 9.39], [0.97, 2.83, 0.9], [8.28, 4.02, 3.14], [7.62, 4.17, 9.08], [5.74, 5.46, 2.86], [7.84, 10.59, 7.53], [0.74, 2.7, 4.02], [5.25, 0.91, 6.64], [4.06, 3.01, 1.47], [10.4, 3.24, 7.44], [6.09, 8.41, 6.88], [10.3, 5.42, 4.27], [0.87, 6.37, 7.11]], "Hf": [[0.91, 8.51, 9.37], [2.77, 9.39, 6.93], [8.04, 5.69, 6.16], [0.76, 0.05, 1.49], [4.19, 3.42, 8.6], [5.65, 0.74, 9.99], [6.16, 9.07, 2.51], [3.47, 0.6, 4.02]], "O": [[4.32, 5.54, 4.16], [9.41, 1.25, 0.21], [6.38, 3.95, 3.56], [4.52, 4.73, 1.78], [0.05, 9.96, 10.43], [4.53, 9.88, 9.04], [4.87, 7.32, 10.19], [1.67, 10.34, 8.47], [1.66, 6.07, 0.82], [5.51, 1.88, 5.21], [6.66, 7.12, 5.85], [9.51, 0.4, 4.58], [2.64, 8.59, 10.29], [8.0, 2.55, 4.49], [10.29, 6.01, 5.88], [0.52, 4.01, 10.37], [0.79, 8.38, 1.69], [4.36, 8.17, 6.72], [5.48, 1.74, 8.17], [2.44, 6.19, 6.14], [6.32, 10.15, 6.74], [2.82, 7.36, 3.15], [7.75, 9.28, 3.7], [7.62, 5.86, 10.16], [1.13, 4.36, 7.17], [7.37, 5.6, 2.02], [2.18, 10.17, 2.78], [9.31, 8.27, 9.6], [2.78, 2.06, 8.5], [3.02, 4.74, 9.57], [2.35, 3.58, 1.71], [6.8, 7.83, 8.45], [2.45, 8.92, 5.05], [0.51, 1.86, 2.33], [9.53, 10.16, 2.13], [10.5, 8.72, 4.09], [3.69, 0.32, 6.19], [0.93, 6.34, 9.02], [4.61, 2.39, 10.58], [4.83, 9.51, 3.93], [5.62, 7.27, 2.99], [5.02, 9.67, 0.78], [6.74, 4.15, 6.15], [1.87, 4.21, 4.54], [8.28, 3.07, 1.74], [7.34, 2.7, 10.0], [9.67, 6.44, 1.06], [3.73, 3.87, 6.68], [1.93, 1.58, 4.58], [7.46, 10.54, 9.25], [10.16, 3.88, 3.43], [1.12, 8.16, 7.4], [0.15, 1.85, 8.38], [8.89, 6.52, 7.78], [0.66, 6.2, 3.1], [1.55, 1.36, 0.0], [8.72, 9.13, 7.21], [8.51, 5.46, 4.24], [8.86, 4.03, 7.85], [8.32, 1.38, 6.8], [10.32, 2.62, 5.69], [5.94, 4.81, 8.71], [7.06, 0.69, 0.97], [7.59, 8.15, 1.03], [4.23, 1.74, 2.64]], "Si": [[1.56, 5.21, 10.04], [8.06, 2.02, 0.62], [2.41, 4.56, 6.1], [9.3, 9.71, 3.7], [0.44, 6.83, 1.63], [4.25, 8.8, 10.26], [1.5, 1.25, 8.98], [9.03, 1.67, 5.42], [6.48, 3.13, 4.95], [8.05, 6.55, 0.94], [8.48, 7.95, 8.26]], "Zr": [[2.77, 5.3, 2.87], [4.19, 7.55, 4.64], [8.72, 9.94, 0.14]]}}, "density": {"method": "The volume that VASP's r²SCAN+rVV10 gave after the learned potential's quench.", "known_error": "It was 4% from the measured density (root mean square) in 45 oxide glasses and dense films.", "g_per_cm3": 4.69}, "thermal_conductivity": {"method": "Calculated by the harmonic theory of Allen and Feldman, in r²SCAN+rVV10 without spin, by our plane-wave PAW DFT code. That relaxed the cell's atoms again at its volume, to 0.003 eV/Å, and found its force constants by perturbation theory, at 500 eV and Γ. They were interpolated to 4×4×4 wavevectors, with the long-ranged forces of the Born charges. A mode's diffusivity sums its couplings to the others by the heat flux, and we gave that sum's delta function a Gaussian's standard deviation of 1.4 meV, which is four spacings of the lower half of the modes. The modes have Bose–Einstein statistics, and the structure is frozen at every temperature. Anharmonicity, the long free paths of sound waves, any electrons' heat and a film's interfaces are left out.", "known_error": "It usually reads low, and it failed its check on films. For about 55 bulk oxide glasses at room temperature, it gave a median 0.8 of the measured value, and 0.65 to 1.1 for eight in ten. About a quarter of those were measured as diffusivities, which we multiplied by our own heat capacities. For 19 oxide and nitride films the median was 0.8 too, but that range was 0.5 to 1.6, and it predicted the changes between one laboratory's films no better than assuming none. In–Zn and In–Ga–Zn oxides read 0.45 to 0.75, and no oxide of Hf or Zr could be checked. Other temperatures are nearly unchecked, and the cold values can be much lower still, as Si₃N₄'s was at 100 K.", "at_300_k_w_per_m_k": 0.834, "along_x_y_and_z_at_300_k_w_per_m_k": [0.8, 0.891, 0.81], "by_temperature_w_per_m_k": {"100 K": 0.372, "150 K": 0.543, "200 K": 0.671, "250 K": 0.765, "300 K": 0.834, "400 K": 0.924, "500 K": 0.977, "600 K": 1.01}}, "dielectric_response": {"method": "Perturbation theory in r²SCAN+rVV10 by our DFT code, on a shifted 2×2×2 mesh, with the ions' part from the harmonic modes at Γ. One soft mode can dominate that part in a cell.", "known_error": "These weren't themselves checked against measurements. In 356 oxide cells both constants were a median 2% above those of a method in VASP, whose static constant erred by about 25% against measured oxides. That one was 1.6 to 1.8 times too high for five of nine films with much La or Zr, and only 0.4 to 0.6 of the four highest measured constants, those of Nb₂O₅, SrTa₂O₆, LaLuO₃ and a bismuth borate.", "electronic_dielectric_constant": 3.15, "static_dielectric_constant": 9.33, "mean_born_charges_e": {"Al": 2.91, "Hf": 4.59, "O": -1.96, "Si": 3.34, "Zr": 4.48}}, "run_times": ["r²SCAN+rVV10 relaxation, perturbation theory with a field and Allen–Feldman sums in our DFT code (101 atoms): 528 s on 16 vCPUs (AMD EPYC)."]}